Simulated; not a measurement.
{"material": "amorphous Al₂₉Ti₂₇Zr₂₅Hf₁₉ oxide", "nominal_atomic_percent": {"Al": 10.16, "Hf": 6.65, "O": 64.97, "Ti": 9.46, "Zr": 8.76}, "how_its_cells_were_made": "The learned potential PET-MAD-S 1.6 cooled 6 melts of about 99 atoms (starting temperature 3600 to 4300 K) at 79 to 95 K/ps, with its pressure corrected to DFT's, to 45% of their starting temperature, and then to 300 K in a few ps. VASP, in r²SCAN+rVV10 without spin, then relaxed each glass's atoms and volume at 0 K. Springs kept the hot anions from pairing. So fast a quench leaves more disorder than a real glass has, and the composition may really crystallise or unmix.", "cells": 6, "density": {"method": "The volume that VASP's r²SCAN+rVV10 gave after the learned potential's quench.", "known_error": "It was 4% from the measured density (root mean square) in 45 oxide glasses and dense films.", "g_per_cm3": 5.39}, "thermal_conductivity": {"method": "Calculated by the harmonic theory of Allen and Feldman, in r²SCAN+rVV10 without spin, by our plane-wave PAW DFT code. That relaxed each cell's atoms again at its volume, to 0.003 eV/Å, and found its force constants by perturbation theory, at 500 eV and Γ. They were interpolated to 4×4×4 wavevectors, with the long-ranged forces of the Born charges. A mode's diffusivity sums its couplings to the others by the heat flux, and we gave that sum's delta function a Gaussian's standard deviation of 1.2 to 1.3 meV, which is four spacings of the lower half of the modes. The modes have Bose–Einstein statistics, and the structure is frozen at every temperature. Anharmonicity, the long free paths of sound waves, any electrons' heat and a film's interfaces are left out.", "known_error": "It usually reads low, and it failed its check on films. For about 55 bulk oxide glasses at room temperature, it gave a median 0.8 of the measured value, and 0.65 to 1.1 for eight in ten. About a quarter of those were measured as diffusivities, which we multiplied by our own heat capacities. For 19 oxide and nitride films the median was 0.8 too, but that range was 0.5 to 1.6, and it predicted the changes between one laboratory's films no better than assuming none. In–Zn and In–Ga–Zn oxides read 0.45 to 0.75, and no oxide of Hf or Zr could be checked. Other temperatures are nearly unchecked, and the cold values can be much lower still, as Si₃N₄'s was at 100 K.", "numerical_tests": "In tests on three to fourteen oxide cells each, other k-points, a higher cutoff or HSE06 moved the value at 300 K by under 2%. Twice the atoms moved Al₂O₃'s by 2%, and SiO₂'s by −1 ± 8%. VASP's force constants, with our own sum, agreed within 3% in two cells.", "cautions": ["Some of these results are doubtful; see the notes after them."], "at_300_k_w_per_m_k": 1.01, "its_standard_error_over_the_cells": 0.02, "by_cell_at_300_k_w_per_m_k": {"1": 1.03, "2": 1.03, "3": 0.991, "4": 1.05, "5": 0.918, "6": 1.06}, "thermal_diffusivity_at_300_k_mm2_per_s": 0.396, "by_temperature_w_per_m_k": {"100 K": 0.434, "150 K": 0.645, "200 K": 0.806, "250 K": 0.926, "300 K": 1.01, "400 K": 1.12, "500 K": 1.19, "600 K": 1.23}, "notes_on_the_results": {"cautions": ["In cell 1, some interpolated modes away from Γ are imaginary, and are left out."]}}, "minimum_thermal_conductivity": {"method": "Cahill and Pohl's formula, for comparison, with the speeds of sound from Voigt's averages of VASP's r²SCAN+rVV10 elastic constants. For those a learned potential proposed how the ions follow a strain.", "known_error": "For about 75 oxides and nitrides, the value at 300 K was a median 1.0 times the measured one, and 0.7 to 1.6 for eight in ten. Such cells' Young's moduli average about a fifth under the measured ones, so the speeds are probably a tenth low.", "longitudinal_and_transverse_speeds_km_per_s": [5.89, 3.11], "at_300_k_w_per_m_k": 1.1, "at_high_temperature_w_per_m_k": 1.3}, "thermodynamics": {"method": "Our harmonic sums over the same r²SCAN+rVV10 modes of our DFT code, at constant volume.", "known_error": "They weren't checked against measurements. They leave out anharmonicity, expansion, the glass transition and the configurational entropy.", "heat_capacity_j_per_g_k": {"100 K": 0.169, "150 K": 0.273, "200 K": 0.359, "250 K": 0.425, "300 K": 0.475, "400 K": 0.54, "500 K": 0.578, "600 K": 0.601}, "vibrational_entropy_at_300_k_j_per_k_and_mole_of_atoms": 17.0, "zero_point_energy_mev_per_atom": 76.3}, "vibrations": {"method": "Our sums over the same harmonic r²SCAN+rVV10 modes and Allen–Feldman diffusivities of our DFT code, with the cells pooled. A participation ratio is 1 where all atoms share a mode's energy equally.", "known_error": "They weren't checked against measurements. In four cells of various glasses, VASP's wavenumbers agreed within about 5 cm⁻¹ (root mean square). So small a cell describes the lowest band poorly, and overstates a localised mode's participation ratio.", "columns": ["per cent of the modes", "their mean diffusivity in mm²/s", "per cent of the conductivity at 300 K", "their mean participation ratio at Γ", "per cent of the infrared intensity at Γ, by the Born charges of every cell"], "by_wavenumber_per_cm": {"0 to 50": [0.9, 1.213, 4.0, 0.14, 0.1], "50 to 100": [4.9, 0.588, 10.0, 0.21, 0.6], "100 to 150": [7.0, 0.48, 11.5, 0.26, 1.5], "150 to 200": [7.6, 0.431, 11.0, 0.37, 2.5], "200 to 250": [8.0, 0.398, 10.2, 0.42, 4.6], "250 to 300": [8.2, 0.397, 10.0, 0.45, 7.3], "300 to 350": [8.1, 0.376, 8.8, 0.45, 9.4], "350 to 400": [7.4, 0.353, 7.1, 0.44, 11.4], "400 to 450": [7.1, 0.347, 6.3, 0.42, 9.7], "450 to 500": [7.1, 0.33, 5.4, 0.4, 10.8], "500 to 550": [6.4, 0.306, 4.2, 0.37, 8.9], "550 to 600": [5.6, 0.297, 3.2, 0.32, 8.4], "600 to 650": [4.8, 0.281, 2.4, 0.31, 6.8], "650 to 700": [3.7, 0.317, 1.8, 0.31, 5.2], "700 to 750": [3.7, 0.322, 1.7, 0.29, 3.4], "750 to 800": [3.6, 0.261, 1.2, 0.24, 3.4], "800 to 850": [3.0, 0.258, 0.9, 0.19, 2.7], "850 to 900": [1.8, 0.208, 0.4, 0.11, 1.7], "900 to 950": [0.9, 0.144, 0.1, 0.05, 1.3], "950 to 1000": [0.2, 0.157, 0.0, 0.02, 0.2]}}, "dielectric_response": {"method": "Perturbation theory in r²SCAN+rVV10 by our DFT code, on a shifted 2×2×2 mesh, with the ions' part from the harmonic modes at Γ. One soft mode can dominate that part in a cell, so these are medians over every cell.", "known_error": "These weren't themselves checked against measurements. In 356 oxide cells both constants were a median 2% above those of a method in VASP, whose static constant erred by about 25% against measured oxides. That one was 1.6 to 1.8 times too high for five of nine films with much La or Zr, and only 0.4 to 0.6 of the four highest measured constants, those of Nb₂O₅, SrTa₂O₆, LaLuO₃ and a bismuth borate.", "electronic_dielectric_constant": 4.34, "static_dielectric_constant": 19.4, "mean_born_charges_e": {"Al": 3.1, "Hf": 4.98, "O": -2.36, "Ti": 4.62, "Zr": 5.11}}, "run_times": ["r²SCAN+rVV10 relaxation, perturbation theory with a field and Allen–Feldman sums in our DFT code, 6 runs (97 to 100 atoms): 471 to 725 s each on 16 vCPUs (AMD EPYC)."]}